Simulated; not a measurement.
{"material": "amorphous SiO₂/largely crystalline HfO₂ with an oxide layer of 50% Gd and 50% Zr", "family": "dipole layers between amorphous silica and largely crystalline hafnia", "design": {"dopant": "Gd", "codopant": "Zr", "share": 50}, "added_cations_1e14_per_cm2": {"Gd": 3.63, "Zr": 3.63}, "method": "Learned potentials made this structure. NEP89 quenched the two films, and PET-MAD relaxed them, and then, with every mass set to 25 u, melted the middle of the stack at 5000 K, held it at 3200 K for 4.5 ps, cooled it to 1400 K in 9 ps and then to 100 K, and relaxed it. r²SCAN in VASP at 420 eV (PAW, Γ point, dipole correction) then relaxed it for up to 12 steps, towards 0.12 eV/Å. Atoms tagged 0 stayed where the potentials put them, and those tagged 2 moved as one body. A threshold shift is the vacuum step of a blank, which is the same stack with a layer of HfO₂, less this stack's. The learned potential is poor for open 4f shells, so it melted Y in place of Gd, and only the DFT relaxation tells the two apart. There Gd is trivalent, with its 4f electrons held in the core, so their levels are left out of the gap. Our DFT code has no PAW file of Eu, Gd or Yb with 4f in the core, so VASP calculated these cells. The undoped ones are our DFT code's.", "check_against_measurements": "This method missed its check: for six elements, differences between mean shifts were 0.32 V off, where 0.25 was allowed and predicting no change gives 0.44. That supports a large change's direction, and not its size. The other quantities are unchecked. Measured with Gd alone, in other stacks: about −0.35 V from a cap of unknown dose, though +0.11 V without the gate's silicon overlayer (Caraveo-Frescas et al., Applied Physics Letters, 2012). No measured shift was compared for Zr.", "limits": "There is no silicon channel, gate metal or fixed charge, and the layer was put at the interface by hand. The potentials have no explicit long-range electrostatics. PET-MAD's energies favour large dipoles more than r²SCAN's do, so it probably exaggerates differences between layers. The slab's free faces can set its gap. The melt's height is fixed by an assumed volume for each oxide, which the added thickness mostly repeats.", "note": "This is one small glass. Its step scatters from glass to glass by 0.6 to 1.2 V, depending on the layer, so only the mean of many is a prediction. A state's shares are of its weight inside VASP's PAW spheres, and another division would give other shares.", "zero_of_the_shifts": "The blank only adds HfO₂ to HfO₂, which should shift nothing, yet its vacuum step lies 0.26 ± 0.05 V from that of the stack with no layer, for an unknown cause. So the zero of these shifts is unsure by about that much, and those from the blank were mostly more negative than the measured ones. This layer's mean shift is negative from the blank and positive from the stack with no layer, so the calculation doesn't show which way it moves a threshold.", "threshold_shift_of_all_cells_V": {"mean": -0.202, "standard_error": 0.063, "cells": 128, "mean_from_the_stack_with_no_layer": 0.063}, "r2SCAN": {"vacuum_step_hafnia_less_silica_eV": -1.823, "slab_gap_eV": 3.886, "highest_filled_state_shares": {"Si": 0.0, "O": 0.9, "Hf": 0.1, "Gd": 0.0, "Zr": 0.0}, "lowest_empty_state_shares": {"Si": 0.0, "O": 0.12, "Hf": 0.22, "Gd": 0.12, "Zr": 0.54}, "threshold_shift_V": -0.579, "largest_force_left_eV_per_angstrom": 0.099, "dopants": {"Gd": {"effective_coordination_number": 4.19, "oxygen_bond_angstrom": 2.224, "share_of_its_oxygens_on_Si": 0.53, "share_of_its_oxygens_on_Hf": 0.32}, "Zr": {"effective_coordination_number": 5.14, "oxygen_bond_angstrom": 2.089, "share_of_its_oxygens_on_Si": 0.21, "share_of_its_oxygens_on_Hf": 0.74}}, "Si_O_Si_bridges": 41, "oxygens_on_one_Si": 14, "O_O_bonds": 0}, "structure_from_the_learned_potentials": {"cell_angstrom": [10.5, 10.5, 29.0], "elements": "Si O O O O O Si Si Si O O Si O O O O Si O Si O O Si Si O O O Si O O Si O O Si Si O Si O Si O O Si Si Si O O O O O Si O O O O O O O O O Si O O O Si O Si O Si O O O Si O Hf Hf Hf O O O O O O O O O O O O Hf Hf Hf O O Hf Hf Hf O Hf Hf O Hf Hf O O O O O Hf O O O Hf Hf O Hf O O O Hf O Hf O O O O O O O O Hf O O O O O O Hf Hf Hf O Hf O O O O O O O Gd Zr O O Zr O Zr Gd O O O O O O Gd O Zr Gd O", "tags": "1110001011101001010110000001010001111000110010010101001010110110100101012222112221122111111211222121212111221111211122122111122222122121222111221111111111111111111111", "positions_angstrom": [[8.902, 5.119, 11.517], [9.003, 5.378, 9.924], [5.813, 1.052, 10.403], [1.648, 9.165, 5.643], [3.771, 7.743, 5.265], [7.476, 1.032, 5.906], [0.02, 2.94, 12.777], [8.667, 5.42, 8.319], [5.686, 6.71, 13.534], [9.741, 1.807, 13.624], [5.279, 5.06, 13.491], [5.131, 8.196, 6.052], [0.716, 4.012, 13.906], [7.151, 5.95, 8.199], [3.136, 3.356, 7.208], [4.2, 9.374, 11.955], [9.757, 3.975, 6.296], [4.324, 7.252, 14.202], [4.71, 3.02, 7.18], [3.521, 2.531, 10.747], [1.888, 4.18, 9.483], [0.182, 9.459, 6.259], [2.316, 7.725, 5.961], [6.136, 0.165, 7.928], [9.752, 8.157, 5.921], [8.655, 4.036, 7.485], [6.038, 0.501, 6.368], [1.745, 9.042, 10.821], [9.465, 2.635, 5.491], [2.34, 3.632, 10.974], [4.958, 1.707, 6.242], [1.26, 6.576, 5.542], [10.224, 6.617, 6.106], [3.318, 9.075, 10.564], [5.861, 7.371, 12.068], [5.07, 2.471, 10.336], [1.384, 4.54, 17.671], [5.891, 5.716, 7.21], [1.317, 1.88, 8.51], [0.708, 3.971, 7.014], [5.522, 10.332, 9.377], [6.425, 4.063, 12.794], [0.189, 0.71, 8.668], [9.818, 6.382, 7.678], [7.498, 10.492, 18.09], [0.458, 9.828, 7.834], [9.933, 0.17, 5.543], [5.819, 3.242, 11.556], [9.016, 1.282, 6.259], [1.224, 2.719, 11.731], [6.062, 6.858, 6.036], [0.063, 0.434, 10.25], [9.345, 1.273, 7.88], [4.539, 5.926, 8.102], [3.878, 10.143, 9.461], [2.402, 7.455, 7.571], [6.737, 9.817, 12.833], [9.585, 5.311, 5.368], [0.69, 10.087, 11.523], [2.75, 4.884, 11.865], [4.741, 8.423, 7.622], [3.648, 7.603, 9.95], [6.187, 0.161, 17.051], [5.104, 2.772, 8.724], [5.872, 8.967, 11.807], [5.697, 9.625, 5.545], [1.774, 3.389, 8.079], [9.692, 6.041, 12.597], [5.662, 4.224, 6.61], [8.276, 2.561, 17.818], [3.788, 7.325, 8.378], [6.2, 9.104, 10.202], [4.321, 4.55, 23.295], [7.821, 9.802, 23.314], [6.07, 1.886, 22.199], [7.821, 0.77, 21.921], [2.441, 7.45, 20.086], [5.923, 9.959, 20.055], [6.072, 8.508, 23.683], [4.322, 3.297, 21.711], [7.824, 8.552, 21.728], [0.992, 6.56, 14.916], [4.245, 7.454, 18.252], [6.068, 5.697, 23.728], [6.067, 0.451, 23.735], [6.397, 9.4, 16.024], [9.588, 2.126, 19.991], [9.873, 5.588, 14.539], [4.308, 8.933, 19.629], [7.415, 7.671, 15.999], [6.092, 7.474, 20.109], [4.321, 0.77, 21.913], [9.4, 6.185, 18.402], [2.637, 6.096, 18.544], [4.32, 9.804, 23.31], [0.82, 0.771, 21.914], [0.82, 4.551, 23.301], [7.78, 3.471, 19.608], [4.323, 8.55, 21.727], [9.467, 0.847, 18.203], [7.819, 4.55, 23.299], [4.335, 4.959, 18.043], [2.57, 0.454, 23.731], [9.123, 8.738, 15.208], [2.51, 9.917, 19.268], [5.999, 4.73, 19.941], [2.572, 7.14, 22.208], [9.567, 3.258, 23.674], [0.285, 9.719, 17.671], [2.574, 4.681, 19.94], [5.992, 6.187, 18.521], [0.727, 8.769, 19.532], [9.574, 8.51, 23.684], [7.603, 9.042, 19.709], [9.844, 4.66, 19.606], [1.646, 0.304, 12.638], [7.821, 6.025, 21.915], [9.57, 1.888, 22.203], [6.27, 1.613, 16.246], [9.572, 7.141, 22.209], [2.572, 5.699, 23.728], [9.486, 9.969, 19.769], [0.828, 2.026, 17.909], [9.609, 7.41, 20.001], [2.644, 2.084, 19.92], [2.572, 3.258, 23.666], [0.816, 3.298, 21.717], [9.572, 0.453, 23.735], [2.571, 1.887, 22.197], [7.82, 3.298, 21.714], [4.681, 10.404, 17.742], [9.57, 5.698, 23.729], [0.822, 6.023, 21.915], [1.878, 9.136, 15.244], [0.821, 8.549, 21.727], [0.914, 3.398, 19.54], [0.821, 9.805, 23.31], [6.071, 7.141, 22.207], [6.069, 3.256, 23.668], [4.411, 3.463, 19.632], [6.118, 2.27, 20.006], [9.256, 6.531, 16.325], [4.322, 6.023, 21.91], [2.571, 8.511, 23.681], [9.719, 3.908, 15.814], [7.158, 6.862, 14.216], [3.033, 4.242, 15.397], [5.016, 3.964, 16.152], [0.376, 8.334, 16.107], [9.958, 9.416, 12.274], [4.115, 2.548, 17.794], [8.236, 2.494, 15.75], [6.159, 6.017, 16.468], [2.857, 1.032, 17.931], [2.989, 10.404, 14.103], [9.383, 3.612, 11.841], [7.702, 7.661, 18.121], [7.752, 5.07, 18.313], [7.014, 3.32, 14.132], [2.42, 1.487, 15.867], [9.182, 0.874, 16.051], [8.704, 10.266, 13.671], [7.375, 5.122, 12.047], [1.332, 3.284, 16.042], [2.781, 5.737, 13.763], [0.872, 7.227, 17.991]]}, "structure_after_r2SCAN": {"cell_angstrom": [10.5, 10.5, 29.0], "elements": "Si O O O O O Si Si Si O O Si O O O O Si O Si O O Si Si O O O Si O O Si O O Si Si O Si O Si O O Si Si Si O O O O O Si O O O O O O O O O Si O O O Si O Si O Si O O O Si O Hf Hf Hf O O O O O O O O O O O O Hf Hf Hf O O Hf Hf Hf O Hf Hf O Hf Hf O O O O O Hf O O O Hf Hf O Hf O O O Hf O Hf O O O O O O O O Hf O O O O O O Hf Hf Hf O Hf O O O O O O O Gd Zr O O Zr O Zr Gd O O O O O O Gd O Zr Gd O", "tags": "1110001011101001010110000001010001111000110010010101001010110110100101012222112221122111111211222121212111221111211122122111122222122121222111221111111111111111111111", "positions_angstrom": [[8.771, 5.112, 11.462], [9.009, 5.354, 9.9], [5.667, 1.002, 10.399], [1.648, 9.165, 5.643], [3.771, 7.743, 5.265], [7.476, 1.032, 5.906], [-0.121, 2.884, 12.653], [8.667, 5.42, 8.319], [5.531, 6.75, 13.381], [9.616, 1.747, 13.51], [5.124, 5.107, 13.38], [5.131, 8.196, 6.052], [0.599, 3.93, 13.772], [7.151, 5.95, 8.199], [3.136, 3.356, 7.208], [4.105, 9.392, 11.842], [9.757, 3.975, 6.296], [4.196, 7.372, 14.036], [4.71, 3.02, 7.18], [3.39, 2.477, 10.666], [1.845, 4.229, 9.445], [0.182, 9.459, 6.259], [2.316, 7.725, 5.961], [6.136, 0.165, 7.928], [9.752, 8.157, 5.921], [8.655, 4.036, 7.485], [6.038, 0.501, 6.368], [1.653, 9.023, 10.723], [9.465, 2.635, 5.491], [2.231, 3.596, 10.908], [4.958, 1.707, 6.242], [1.26, 6.576, 5.542], [10.224, 6.617, 6.106], [3.217, 9.083, 10.467], [5.696, 7.337, 11.889], [4.953, 2.432, 10.308], [1.252, 4.44, 17.416], [5.891, 5.716, 7.21], [1.317, 1.88, 8.51], [0.708, 3.971, 7.014], [5.433, 10.316, 9.315], [6.277, 4.117, 12.69], [0.189, 0.71, 8.668], [9.818, 6.382, 7.678], [7.333, 10.412, 17.838], [0.458, 9.828, 7.834], [9.933, 0.17, 5.543], [5.651, 3.198, 11.55], [9.016, 1.282, 6.259], [1.032, 2.705, 11.551], [6.062, 6.858, 6.036], [0.002, 0.44, 10.239], [9.345, 1.273, 7.88], [4.539, 5.926, 8.102], [3.783, 10.133, 9.349], [2.402, 7.455, 7.571], [6.606, 9.762, 12.726], [9.585, 5.311, 5.368], [0.631, 10.057, 11.477], [2.66, 4.807, 11.831], [4.741, 8.423, 7.622], [3.601, 7.596, 9.939], [6.026, 0.083, 16.795], [5.104, 2.772, 8.724], [5.754, 8.935, 11.681], [5.697, 9.625, 5.545], [1.774, 3.389, 8.079], [9.544, 6.028, 12.546], [5.662, 4.224, 6.61], [8.107, 2.464, 17.568], [3.788, 7.325, 8.378], [6.12, 9.076, 10.096], [4.139, 4.465, 22.987], [7.639, 9.717, 23.006], [5.889, 1.8, 21.891], [7.639, 0.685, 21.613], [2.272, 7.351, 19.803], [5.742, 9.865, 19.765], [5.891, 8.423, 23.375], [4.14, 3.212, 21.403], [7.643, 8.466, 21.42], [0.841, 6.423, 14.858], [4.057, 7.354, 17.972], [5.887, 5.612, 23.42], [5.886, 0.366, 23.427], [6.256, 9.326, 15.774], [9.415, 2.033, 19.714], [9.733, 5.465, 14.436], [4.144, 8.829, 19.344], [7.276, 7.609, 15.794], [5.904, 7.394, 19.821], [4.139, 0.684, 21.605], [9.206, 6.092, 18.167], [2.468, 5.991, 18.275], [4.138, 9.719, 23.002], [0.639, 0.686, 21.606], [0.639, 4.466, 22.993], [7.592, 3.377, 19.324], [4.141, 8.464, 21.419], [9.312, 0.747, 17.952], [7.638, 4.464, 22.991], [4.168, 4.873, 17.782], [2.389, 0.369, 23.423], [8.996, 8.628, 15.061], [2.354, 9.815, 19.038], [5.814, 4.636, 19.658], [2.391, 7.054, 21.9], [9.386, 3.173, 23.366], [0.187, 9.661, 17.444], [2.407, 4.592, 19.671], [5.805, 6.1, 18.253], [0.571, 8.672, 19.27], [9.392, 8.425, 23.376], [7.429, 8.968, 19.432], [9.68, 4.559, 19.313], [1.6, 0.276, 12.572], [7.64, 5.94, 21.607], [9.388, 1.803, 21.895], [6.116, 1.524, 15.978], [9.39, 7.056, 21.901], [2.391, 5.613, 23.42], [9.316, 9.865, 19.487], [0.651, 1.939, 17.648], [9.43, 7.323, 19.743], [2.455, 1.999, 19.644], [2.39, 3.173, 23.358], [0.634, 3.212, 21.409], [9.39, 0.368, 23.427], [2.389, 1.802, 21.889], [7.638, 3.213, 21.406], [4.513, 10.308, 17.46], [9.389, 5.613, 23.421], [0.641, 5.937, 21.607], [1.774, 8.975, 15.032], [0.639, 8.463, 21.419], [0.744, 3.31, 19.252], [0.639, 9.72, 23.002], [5.89, 7.055, 21.899], [5.888, 3.171, 23.36], [4.231, 3.387, 19.344], [5.94, 2.185, 19.717], [9.058, 6.408, 16.125], [4.14, 5.938, 21.602], [2.389, 8.425, 23.373], [9.584, 3.791, 15.658], [7.017, 6.877, 14.002], [2.927, 4.127, 15.169], [4.937, 3.851, 15.887], [0.259, 8.236, 15.916], [9.916, 9.335, 12.203], [3.956, 2.448, 17.544], [8.115, 2.4, 15.528], [6.008, 5.97, 16.224], [2.69, 0.927, 17.71], [3.021, 10.244, 13.986], [9.171, 3.591, 11.847], [7.534, 7.577, 17.884], [7.566, 4.983, 18.067], [6.861, 3.398, 14.046], [2.294, 1.359, 15.655], [9.026, 0.744, 15.841], [8.582, 10.182, 13.556], [7.208, 5.135, 11.872], [1.227, 3.158, 15.804], [2.656, 5.779, 13.676], [0.686, 7.126, 17.767]]}, "run_times": ["melt and quench of 2 cells with the learned potential PET-MAD, 64 runs (166 atoms): 2,068 to 4,930 s each on 4 vCPUs (AMD EPYC, Intel Xeon).", "r²SCAN relaxation in VASP, 128 runs (166 atoms): 1,004 to 11,550 s each on 16 vCPUs (AMD EPYC, Intel Xeon).", "HSE06 single point in VASP, 4 runs (166 atoms): 1,607 to 2,056 s each on 16 vCPUs (AMD EPYC, Intel Xeon)."]}